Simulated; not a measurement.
{"material": "amorphous Fe₆₆B₁₈Zr₁₆", "nominal_atomic_percent": {"B": 18.0, "Fe": 66.0, "Zr": 16.0}, "how_its_cells_were_made": "The learned potential PET-OMat-S 1.0 cooled 4 melts of about 100 atoms (starting temperature 2900 to 3500 K) at 79 to 97 K/ps, with its pressure corrected to DFT's, to 45% of their starting temperature, and then to 300 K in a few ps. VASP, in r²SCAN at one k-point, with collinear spin from a ferromagnetic start, then relaxed each glass's atoms and volume at 0 K. So fast a quench leaves more disorder than a real glass has, and the composition may really crystallise or unmix.", "cell": "Number 1 of 4. One cell's values scatter about the glass's.", "atoms_in_the_cell": {"B": 18, "Fe": 66, "Zr": 16}, "structure": {"method": "A learned potential's quench, relaxed in r²SCAN by VASP.", "cubic_cell_side_angstrom": 10.755, "positions_angstrom": {"B": [[1.76, 0.35, 7.8], [2.63, 8.13, 5.0], [3.94, 0.45, 1.24], [6.43, 9.04, 1.53], [2.5, 3.38, 10.48], [10.28, 5.84, 0.53], [3.42, 2.01, 0.46], [10.3, 3.09, 3.68], [7.46, 5.94, 9.44], [0.22, 4.65, 3.33], [7.06, 4.14, 3.63], [2.63, 8.57, 1.41], [1.18, 4.58, 6.74], [5.59, 9.4, 4.53], [9.13, 0.49, 3.76], [5.52, 10.53, 5.76], [8.92, 5.48, 5.84], [1.95, 0.41, 5.98]], "Fe": [[1.37, 5.11, 0.22], [2.73, 1.8, 4.75], [2.67, 10.29, 2.75], [0.68, 7.55, 1.0], [3.35, 6.14, 4.85], [2.14, 9.27, 6.79], [10.34, 5.72, 7.44], [9.56, 10.24, 0.06], [8.4, 2.42, 7.97], [3.21, 9.74, 8.84], [8.6, 1.72, 10.55], [7.08, 8.99, 6.06], [0.51, 2.42, 10.69], [7.93, 5.05, 7.64], [7.91, 10.73, 2.05], [5.27, 4.87, 2.91], [10.03, 6.37, 2.49], [3.62, 10.22, 4.84], [10.69, 8.39, 6.95], [10.06, 3.6, 6.39], [4.48, 0.58, 10.06], [8.39, 8.26, 1.34], [3.23, 6.63, 0.97], [3.86, 1.77, 2.72], [3.49, 3.98, 3.91], [6.07, 3.22, 7.41], [1.13, 9.61, 4.72], [0.01, 0.04, 6.69], [9.96, 1.41, 1.93], [4.54, 3.11, 9.48], [7.2, 8.59, 3.47], [10.59, 1.41, 8.69], [5.41, 10.48, 2.65], [6.85, 10.37, 10.71], [7.76, 3.53, 5.67], [10.07, 3.98, 1.58], [8.84, 7.25, 4.44], [1.83, 7.84, 3.1], [1.37, 2.28, 6.86], [8.36, 2.4, 3.51], [8.32, 5.96, 0.56], [5.48, 5.39, 8.37], [6.48, 1.42, 9.08], [7.21, 0.12, 4.4], [6.76, 7.97, 10.4], [4.45, 9.23, 0.52], [6.87, 0.91, 6.75], [2.18, 8.06, 10.13], [8.66, 7.34, 6.79], [7.31, 6.24, 2.7], [7.04, 3.76, 9.74], [9.27, 9.59, 5.25], [0.29, 1.16, 4.37], [9.02, 1.39, 5.73], [3.69, 4.05, 1.29], [6.78, 7.46, 8.06], [1.29, 3.77, 4.84], [7.75, 3.95, 1.62], [1.45, 3.92, 8.68], [0.63, 9.6, 8.9], [3.38, 5.28, 9.68], [8.99, 4.77, 3.97], [4.53, 7.55, 9.36], [2.37, 1.72, 9.21], [1.97, 5.49, 2.67], [5.75, 9.71, 8.57]], "Zr": [[0.55, 6.5, 5.06], [5.64, 5.6, 0.39], [8.5, 10.14, 8.23], [5.97, 2.11, 1.07], [4.56, 7.73, 3.08], [1.63, 10.65, 0.35], [9.72, 7.43, 9.48], [6.37, 5.8, 5.39], [1.58, 2.72, 2.27], [4.11, 1.0, 7.26], [2.0, 6.71, 7.9], [5.59, 2.28, 4.62], [9.69, 4.24, 9.55], [4.58, 8.17, 6.54], [3.57, 4.14, 6.68], [10.3, 9.32, 2.72]]}}, "density": {"method": "The volume that VASP's r²SCAN gave after the learned potential's quench.", "known_error": "Against 31 measured amorphous metals it was 3% high on average, and its root-mean-square error in a change was 9%.", "g_per_cm3": 7.13}}